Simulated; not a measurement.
{"formula": "LaNiSi", "space_group": "P2_1/c", "property": "Bader charges", "method": {"name": "r²SCAN, with Bader's analysis of the density", "program": "our DFT code", "known_error": "In our tests on over 100 crystals, our DFT code's and VASP's mean charges of an element differed by 0.01 e in the median, and by about 0.3 e at most, in perchlorates, where our DFT code's match a calculation with all the electrons."}, "notes": ["A Bader charge is not an oxidation state: in a salt it's usually smaller, and in an alloy it also counts how the atoms share the space.", "Our own script averages the atoms' charges, and gives any maximum of the density on a bond between two like atoms of a non-metal or metalloid to those atoms.", "Electrons between the atoms, as in an electride, count as an atom's unless the density has a maximum there."], "values": {"mean_charges_e": {"La": 1.4, "Ni": -0.92, "Si": -0.47}, "mean_basin_volumes_Å3": {"La": 22.8, "Ni": 16.9, "Si": 20.7}}, "structure": {"cell": {"a": 6.088, "b": 6.27, "c": 7.436, "beta": 121.65}, "sites": [["La", "4e", 0.1951, 0.1357, 0.3968], ["Ni", "4e", 0.3874, 0.6027, 0.3282], ["Si", "4e", 0.3001, 0.6473, 0.5872]], "relaxed_in": "r²SCAN", "starting_structure": "a calculated one from the Alexandria database"}, "ground_state": {"method": "r²SCAN", "program": "our DFT code", "energy_above_hull_meV_per_atom": 0, "magnetic_order": "none"}, "run_times": {"this_property": ["Our DFT code, r²SCAN single point with Bader charges (12 atoms, 352 k-points): 39 s on 16 vCPUs (Intel Xeon)."]}}